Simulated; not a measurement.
{"formula": "Ti2Pd3Ag", "space_group": "P4/mmm", "property": "optical response and colour of a metal", "method": {"name": "r²SCAN", "program": "dft", "known_error": "In our tests on 21 metals, its reflectance near 633 nm missed the measured one by 4 percentage points in the median, but by 19 to 28 in copper, TiN and AuAl₂, and in an earlier test by 38 in VN."}, "notes": ["The spectrum is that of independent particles, without local fields or spin–orbit coupling. The free electrons' damping isn't calculated, but taken as 0.1 eV. The transitions between bands are smeared by 0.1 eV, and their lifetimes, which would smooth peaks and dips, are left out.", "A reflectance is a flat surface's at normal incidence, and the colour is that of its mirror reflection in daylight. They and ε are means over polarisations. The film is free-standing and has that mean ε, and the sunlight is AM1.5G. The sphere is far smaller than the wavelength, and a value for a range is a mean over photon energy. The dip is the lowest clear local minimum from 390 to 750 nm, and its place is only rough.", "The lowest plasmon is taken as the first energy at which ε₁ rises through zero with an ε₂ under 2, or under 5 if that zero is sharp. The strongest peak of energy loss can lie far higher. Over 8 eV ε₁ often grazes zero, so the plasmon can be many eV wide, and another zero could have counted. Its energy hasn't been tested against measurement."], "caution": "The crystal's structure or ground state is in some doubt; see the notes after the results.", "structure": {"cell": {"a": 3.133, "c": 9.69}, "sites": [["Ti", "2g", 0, 0, 0.1697], ["Pd", "1c", 0.5, 0.5, 0], ["Pd", "2h", 0.5, 0.5, 0.3164], ["Ag", "1b", 0, 0, 0.5]], "relaxed_in": "r²SCAN", "starting_structure": "a calculated one from the Alexandria database"}, "values": {"unscreened_plasma_energy_of_free_electrons_eV": 4.02, "least_unscreened_plasma_energy_over_polarisations_eV": 3.6, "polarisation_of_plasmon_and_onset": "across c", "lowest_plasmon_eV": 9.83, "interband_onset_eV": null, "reflectance_percent": {"450 nm": 41, "550 nm": 44, "633 nm": 47, "650 nm": 49}, "permittivity_at_633_nm": {"ε1": -0.12, "ε2": 14}, "dip_in_reflectance": {"wavelength_nm": 470, "reflectance_percent": 40}, "interband_ε2": {"0.5 eV": 87, "0.75 eV": 56, "1 eV": 34, "1.25 eV": 25, "1.5 eV": 18, "2 eV": 13, "3 eV": 18, "5 eV": 8.0}, "plasmonic_quality_−ε1/ε2_at_633_nm": 0.01, "colour_CIELAB": {"L*": 72, "a*": 2, "b*": 2, "C*": 3}, "sunlight_absorbed_by_an_opaque_piece_percent": 43, "daylight_through_a_10_nm_film_percent": 33, "width_of_hyperbolic_range_eV": 0.0, "absorption_of_a_small_sphere_in_water_um2_per_um3": {"400 to 700 nm": 15, "700 to 1350 nm": 6.4}, "mean_interband_ε2_from_800_to_2500_nm": 40}, "ground_state": {"method": "r²SCAN", "program": "dft", "energy_above_hull_meV_per_atom": 78, "magnetic_order": "none"}, "notes_on_the_results": {"notes": ["The free electrons' plasma energy is 4.02 eV (4.2 across c and 3.6 along c). The plasmon is given for light polarised across c, where the crystal conducts best. That polarisation's ε₁ first rises through zero at 1.98 eV, but with an ε₂ of 14 that is too damped to count as a plasmon. The lowest zero that is sharp, or has little loss, is the plasmon at 9.83 eV.", "Up to 8 eV, the mean ε₂ of the transitions between bands has a local peak of 19 at 3.7 eV. For light polarised across c, the ε₂ of the transitions between bands is already over 1 at 0.3 eV, the lowest energy that is looked at, so no onset is given. A clear window, in which it stays under 1 just above the plasmon, is looked for only where the plasmon lies under 5 eV.", "At 633 nm, by axis, ε is −0.29 + 14i across c and 0.22 + 12i along c. Depending on the polarisation, it reflects 49% across c and 44% along c, a contrast of 4 points by the unrounded values.", "Between 0.5 and 5 eV, a small sphere of it in water absorbs with its most prominent peak at 2.48 eV, where its cross-section for each volume is 16 μm² per μm³ and ε is 2.9 + 14i for the polarisation that absorbs most. By 5 eV that cross-section has risen further, to 65. The sphere's plasmon needs ε₁ near −3.5 and a small ε₂.", "From 0.31 eV to 0.47 eV, ε₁ is negative for one polarisation and positive for another. But to count as hyperbolic it has to be larger in size than ε₂ in both, and no such range is 0.05 eV wide. Within that stretch it comes nearest at 0.37 eV, where ε is −100 + 105i across c and 26 + 144i along c.", "The remaining notes are on the crystal's structure and ground state.", "Started from a learned potential's guess instead, DFT relaxes the crystal into another form, with space group P4/mmm and 15.76 Å³ per atom, which is 21 meV per atom lower, and which the energy above the hull doesn't count."]}, "run_times": {"this_property": ["r²SCAN single point with independent-particle optics (6 atoms, 588 k-points, 147-point k-mesh for the optics, 106 bands, k·p interpolation between the k-points): 97 s on 4 vCPUs (Intel Xeon)."]}}